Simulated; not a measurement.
{"material": "amorphous Si₈₀Sr₁₂Ca₈ oxide", "nominal_atomic_percent": {"Ca": 2.86, "O": 64.29, "Si": 28.57, "Sr": 4.29}, "how_its_cells_were_made": "The learned potential PET-MAD-S 1.6 cooled 6 melts of about 100 atoms (starting temperature 4100 to 4500 K) at 90 to 99 K/ps, with its pressure corrected to DFT's, to 45% of their starting temperature, and then to 300 K in a few ps. VASP, in r²SCAN+rVV10 without spin, then relaxed each glass's atoms and volume at 0 K. Springs kept the hot anions from pairing. So fast a quench leaves more disorder than a real glass has, and the composition may really crystallise or unmix.", "cell": "Number 3 of 6. One cell's values scatter about the glass's.", "atoms_in_the_cell": {"Ca": 3, "O": 64, "Si": 28, "Sr": 5}, "structure": {"method": "A learned potential's quench, last relaxed in r²SCAN+rVV10 by our DFT code.", "cubic_cell_side_angstrom": 11.139, "positions_angstrom": {"Ca": [[3.15, 7.71, 0.66], [6.46, 9.56, 9.24], [3.21, 0.31, 1.75]], "O": [[4.85, 4.83, 6.24], [0.07, 10.16, 1.59], [7.13, 4.49, 4.95], [1.71, 10.3, 8.69], [2.55, 5.66, 5.4], [6.53, 0.49, 6.13], [2.37, 0.72, 6.55], [10.35, 5.42, 1.36], [8.95, 10.14, 9.66], [7.33, 8.63, 1.41], [8.7, 10.69, 4.81], [4.23, 1.43, 10.98], [0.65, 7.63, 1.73], [7.21, 2.21, 0.86], [3.04, 5.38, 8.12], [10.92, 2.13, 8.02], [3.08, 2.9, 2.17], [5.35, 1.64, 2.37], [0.05, 6.53, 5.38], [4.91, 8.11, 2.34], [9.01, 3.94, 8.66], [3.24, 1.91, 8.68], [7.04, 2.84, 7.43], [7.63, 0.3, 2.57], [1.82, 5.66, 0.59], [8.21, 2.1, 4.47], [0.03, 10.79, 6.87], [2.13, 9.32, 6.19], [10.46, 8.06, 8.73], [2.57, 9.93, 0.19], [2.65, 10.44, 3.71], [0.36, 4.06, 9.76], [0.99, 1.5, 1.41], [5.24, 8.5, 10.93], [10.94, 1.82, 5.4], [8.72, 3.92, 2.79], [4.14, 10.46, 9.25], [9.73, 4.29, 5.09], [6.99, 8.35, 3.97], [8.93, 6.35, 6.62], [7.13, 11.1, 0.01], [9.76, 0.78, 0.34], [2.77, 8.04, 9.61], [8.94, 0.83, 7.0], [9.54, 8.6, 2.83], [5.74, 1.03, 8.64], [4.39, 8.71, 4.87], [5.33, 4.01, 1.1], [9.85, 8.31, 0.17], [2.0, 7.86, 4.09], [7.9, 7.78, 9.5], [2.5, 3.38, 6.45], [8.19, 6.43, 2.62], [11.02, 4.78, 7.32], [4.9, 3.84, 3.75], [5.37, 6.35, 4.21], [10.12, 0.99, 2.95], [6.67, 3.66, 9.84], [7.86, 4.82, 0.56], [5.43, 10.53, 1.6], [7.78, 9.53, 7.07], [4.63, 2.08, 6.47], [1.11, 5.5, 3.2], [8.36, 1.55, 9.47]], "Si": [[4.65, 3.09, 2.33], [8.58, 0.33, 10.5], [2.76, 9.63, 9.77], [4.33, 0.93, 9.49], [10.57, 8.71, 1.55], [6.0, 1.62, 7.12], [6.5, 0.75, 1.47], [10.14, 5.46, 6.13], [7.78, 2.89, 8.88], [8.68, 0.75, 3.68], [10.5, 1.18, 6.74], [6.74, 3.64, 0.36], [10.84, 0.59, 1.52], [10.66, 3.66, 8.49], [1.62, 10.54, 7.11], [3.13, 2.03, 7.05], [7.96, 10.89, 6.28], [8.81, 5.18, 1.81], [1.46, 6.42, 4.53], [2.81, 9.2, 4.66], [5.77, 9.0, 1.19], [5.56, 4.86, 4.78], [5.4, 7.92, 3.9], [8.41, 3.69, 4.36], [8.01, 8.03, 2.73], [3.23, 4.87, 6.66], [0.7, 5.99, 1.66], [9.32, 8.51, 9.75]], "Sr": [[7.27, 5.92, 8.23], [1.1, 2.66, 3.72], [2.22, 3.14, 10.99], [1.14, 6.38, 9.15], [9.93, 8.59, 6.41]]}}, "density": {"method": "The volume that VASP's r²SCAN+rVV10 gave after the learned potential's quench.", "known_error": "It was 4% from the measured density (root mean square) in 45 oxide glasses and dense films.", "g_per_cm3": 2.85}, "thermal_conductivity": {"method": "Calculated by the harmonic theory of Allen and Feldman, in r²SCAN+rVV10 without spin, by our plane-wave PAW DFT code. That relaxed the cell's atoms again at its volume, to 0.003 eV/Å, and found its force constants by perturbation theory, at 500 eV and Γ. They were interpolated to 4×4×4 wavevectors, with the long-ranged forces of the Born charges. A mode's diffusivity sums its couplings to the others by the heat flux, and we gave that sum's delta function a Gaussian's standard deviation of 1.4 meV, which is four spacings of the lower half of the modes. The modes have Bose–Einstein statistics, and the structure is frozen at every temperature. Anharmonicity, the long free paths of sound waves, any electrons' heat and a film's interfaces are left out.", "known_error": "It usually reads low, and it failed its check on films. For about 55 bulk oxide glasses at room temperature, it gave a median 0.8 of the measured value, and 0.65 to 1.1 for eight in ten. About a quarter of those were measured as diffusivities, which we multiplied by our own heat capacities. For 19 oxide and nitride films the median was 0.8 too, but that range was 0.5 to 1.6, and it predicted the changes between one laboratory's films no better than assuming none. In–Zn and In–Ga–Zn oxides read 0.45 to 0.75, and no oxide of Hf or Zr could be checked. Other temperatures are nearly unchecked, and the cold values can be much lower still, as Si₃N₄'s was at 100 K.", "at_300_k_w_per_m_k": 0.737, "along_x_y_and_z_at_300_k_w_per_m_k": [0.735, 0.82, 0.655], "by_temperature_w_per_m_k": {"100 K": 0.379, "150 K": 0.517, "200 K": 0.613, "250 K": 0.683, "300 K": 0.737, "400 K": 0.812, "500 K": 0.861, "600 K": 0.893}}, "dielectric_response": {"method": "Perturbation theory in r²SCAN+rVV10 by our DFT code, on a shifted 2×2×2 mesh, with the ions' part from the harmonic modes at Γ. One soft mode can dominate that part in a cell.", "known_error": "These weren't themselves checked against measurements. In 356 oxide cells both constants were a median 2% above those of a method in VASP, whose static constant erred by about 25% against measured oxides. That one was 1.6 to 1.8 times too high for five of nine films with much La or Zr, and only 0.4 to 0.6 of the four highest measured constants, those of Nb₂O₅, SrTa₂O₆, LaLuO₃ and a bismuth borate.", "electronic_dielectric_constant": 2.46, "static_dielectric_constant": 6.54, "mean_born_charges_e": {"Ca": 2.31, "O": -1.7, "Si": 3.19, "Sr": 2.47}}, "run_times": ["r²SCAN+rVV10 relaxation, perturbation theory with a field and Allen–Feldman sums in our DFT code (100 atoms): 519 s on 16 vCPUs (AMD EPYC)."]}